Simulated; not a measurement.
{"formula": "Sb", "space_group": "R-3m", "property": "Seebeck coefficient against doping and temperature", "of": {"carriers": "holes"}, "method": {"name": "Boltzmann equation at a constant relaxation time, on HSE06's bands with spin–orbit coupling, as our own script fitted them to its levels and r²SCAN's", "program": "The DFT code and BoltzTraP2 26.3.1", "known_error": "In our tests on five undoped semimetals at 300 K, it had the wrong sign in two, and missed the measured coefficients by 8 to 79 μV/K, while it gave another, Fe₂VAl, a false gap of about 1 eV. Our only test on a doped crystal whose bands overlap by over 0.1 eV in r²SCAN was Cu₃SbSe₄, which is really a semiconductor, and there it missed measured coefficients by up to 370 μV/K."}, "notes": ["BoltzTraP2 interpolated the bands from 575 k-points that symmetry leaves distinct, and misses further points near the edges by about 57 meV.", "Each mass is that of one parabolic band with as many holes and the same conductivity or Seebeck coefficient. Those are of the holes alone, and count the undoped crystal's own among them.", "The values without an axis are for grains of all orientations side by side.", "While one sign of carrier conducts, the coefficient depends on how the relaxation time changes with energy, and not on its length. The second set of values has scattering in proportion to the density of states, which in doped crystals missed measurements by more, nearly always falling short, and sometimes had the wrong sign. Among undoped semimetals it had the measured sign in CoSi, NbP, NbAs and TaAs, but on r²SCAN's bands not in Fe₂VAl.", "Doping only moves the Fermi level in the static crystal's bands, which is crude at 10²¹ per cm³. Phonon drag and polarons are left out, and whether the crystal can be so doped or so heated isn't calculated."], "caution": "Some of these results are doubtful; see the notes after them.", "structure": {"cell": {"a": 4.328, "c": 11.342}, "sites": [["Sb", "6c", 0, 0, 0.2333]], "relaxed_in": "r²SCAN+rVV10", "starting_structure": "a measured one from the Crystallography Open Database"}, "values": {"seebeck_coefficient_microvolt_per_K": null}, "ground_state": {"method": "r²SCAN+rVV10", "program": "dft", "energy_above_hull_meV_per_atom": 0, "magnetic_order": "none"}, "notes_on_the_results": {"notes": ["The interpolation misses further points near the edges by about 57 meV, which is more than our check allows. So the figures are only a guide, and aren't counted as this crystal's values.", "The bands are r²SCAN's, corrected by a fit to HSE06's own levels at 87 k-points. Near the edges the fit misses a point that is left out of it by about 13 meV, on average.", "The bands have an overlap of 0.29 eV, against an overlap of 0.27 eV in r²SCAN with spin–orbit coupling. A narrow gap or an overlap can change much with the method, and these results with it.", "Within 0.3 eV of their top, the valence bands have maxima at a point near k = (0.19, 0, 0.69) (6 valleys). Here k is in the reciprocal axes of the conventional cell. Valleys with a barrier of under 15 meV between them count as one.", "If the real crystal has a gap, even HSE06 may leave it too narrow or closed, since the structure was relaxed without one, which can move the bonds that set it.", "The undoped crystal's own electrons and holes change the coefficient by 10 μV/K or more up to 10²⁰ per cm³ at 300 K, up to 10²⁰ at 600 K and up to 10²⁰ at 900 K, and the second set's often at heavier doping and lower temperature too. Those values, of which some even have their sign reversed, hang on the overlap, and on giving electrons and holes the same relaxation time.", "The undoped values hang on the overlap, and the coefficient above all on the assumption that electrons and holes have the same relaxation time. At 900 K the two sets disagree even in its sign, so the bands alone don't settle it.", "The highest power factor is sought among the dopings of 10¹⁷ to 10²¹ per cm³ that give the coefficient the carriers' own sign, and leave the Fermi level within 0.5 eV of the overlap. At 300, 600 and 900 K it is still rising at one of those limits. At 300, 600 and 900 K its coefficient is under 100 μV/K in size, so the carriers' own conduction of heat would leave a poor thermoelectric."]}, "run_times": {"this_property": ["r²SCAN single point, 3 runs (2 atoms): from 1 s (162 k-points) to 8 s (15×15×15 k-mesh) on 4 vCPUs (AMD EPYC), summing to 11 s.", "r²SCAN single point with band energies, 4 runs (2 atoms, 9×9×9 k-mesh): from 3 s (bands at 46 k-points) to 19 s (bands at 1,315 k-points) on 4 vCPUs (AMD EPYC), summing to 32 s.", "r²SCAN+SOC single point with band energies, 3 runs (2 atoms, 1,024 k-points): from 24 s (bands at 19 k-points) to 28 s (bands at 85 k-points) on 4 vCPUs, summing to 77 s.", "r²SCAN+SOC single point with band energies, 2 runs (2 atoms, 1,024 k-points): 18 s (bands at 283 k-points) and 19 s (bands at 272 k-points) on 16 vCPUs (Intel Xeon).", "Gaussian-process model of a hybrid's correction to the bands, 4 runs: 1 to 2 s each on 4 vCPUs (AMD EPYC), summing to 5 s.", "HSE06+SOC single point with band energies, 3 runs (2 atoms, 5×5×5 k-mesh, light settings): from 3.2 min (bands at 28 k-points) to 3.6 min (bands at 20 k-points) on 16 vCPUs (AMD EPYC), summing to 10 min.", "BoltzTraP2, band interpolation and Boltzmann transport (2 atoms, 5 bands, 575 irreducible k-points): 9 s on 4 vCPUs (AMD EPYC).", "BoltzTraP2, band interpolation and search for valleys (2 atoms, 5 bands, 575 irreducible k-points): 7 s on 4 vCPUs (AMD EPYC).", "Together these used 3.0 vCPU-hours."]}}